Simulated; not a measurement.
{"formula": "C4H10CuN12", "space_group": "P2_1/c", "property": "band gap and magnetic moments under pressure", "method": {"name": "r²SCAN+rVV10, from cells of slightly less and more volume with the shape and atoms relaxed, at 0 K", "program": "dft", "known_error": "In our tests of r²SCAN on nine mostly stiff crystals without moments, the gap's dE/d ln V was on average 1.0 eV from the measured one and its dE/dP 7 meV per GPa, though a soft crystal's error per GPa can be many times that, and those tests say nothing of a magnet's slopes."}, "notes": ["Its molecules, chains or layers are only weakly bound to one another, so the modulus, and any slope per GPa, is rough.", "The remaining notes are on the crystal's structure and ground state.", "Without a U, the gap in r²SCAN+rVV10 of a compound with moments on an open d shell can be several times too narrow.", "r²SCAN+rVV10 can choose the wrong magnetic order, or give one to a crystal that really has none."], "caution": "Some of these results are doubtful; see the notes after them.", "structure": {"cell": {"a": 6.148, "b": 9.767, "c": 7.637, "beta": 91.58}, "sites": [["Cu", "2a", 0, 0, 0], ["C", "4e", 0.0375, 0.2466, 0.6582], ["C", "4e", 0.252, 0.6103, 0.9762], ["N", "4e", 0.1565, 0.1514, 0.7404], ["N", "4e", 0.1491, 0.1371, 0.1405], ["N", "4e", 0.1773, 0.7376, 0.8953], ["N", "4e", 0.2465, 0.6402, 0.4861], ["N", "4e", 0.3508, 0.2138, 0.772], ["N", "4e", 0.3474, 0.1614, 0.2132], ["H", "4e", 0.1946, 0.5993, 0.1098], ["H", "4e", 0.1894, 0.5257, 0.8973], ["H", "4e", 0.3071, 0.6677, 0.6078], ["H", "4e", 0.3781, 0.6049, 0.4192], ["H", "4e", 0.4287, 0.6083, 0.9774]], "relaxed_in": "r²SCAN+rVV10", "starting_structure": "a measured one from the Crystallography Open Database"}, "values": {"gap_slope_with_pressure_meV_per_GPa": 8.4, "gap_slope_with_log_volume_eV": -0.2, "least_direct_gap_slope_with_log_volume_eV": -0.41, "log_moment_slope_with_log_volume": null, "hydrostatic_bulk_modulus_GPa": 24.2}, "ground_state": {"method": "r²SCAN+rVV10", "program": "dft", "energy_above_hull_meV_per_atom": 300, "band_gap_eV": 1.58, "magnetic_order": "ferromagnetic", "kind_of_order_is_decided_in_this_method": false}, "notes_on_the_results": {"notes": ["With 2% less and more volume (steps of 0.02 in ln V), and the shape and atoms relaxed, in the same magnetic order, the pressure changes by +0.52 and −0.44 GPa, which is a bulk modulus of 24.2 GPa. Each 1% of volume changes a by 0.22%, b by 0.12% and c by 0.67%, and the angles too.", "The r²SCAN+rVV10 gap changes by +4 meV when squeezed and by −4 meV when stretched, so dE/d ln V is −0.20 eV and dE/dP is 8.4 meV per GPa.", "The least direct gap changes by +7 meV when squeezed and by −9 meV when stretched, so its dE/d ln V is −0.41 eV and its dE/dP is 16.9 meV per GPa.", "The moments are too weak for a slope, at 0.043 μB per atom. From the squeezed cell to the stretched one, the integral of the spin density's size is 0.043, 0.043 and 0.043 μB per atom.", "A slope of under 1 eV in the volume is within the method's error, so even its sign is unsure.", "The remaining notes are on the crystal's structure and ground state.", "The magnetic order is undecided, since the lowest states are too close to rank with confidence.", "The gap depends on the order: in r²SCAN+rVV10 and on the same k-points, another state, with opposed spins and no net moment, has a gap that is 0.12 eV wider."]}, "run_times": {"this_property": ["r²SCAN+rVV10 relaxation in a fixed cell, 9 runs (54 atoms, 80 k-points, spin-polarised): from 73 s (4 steps) to 4.0 min (5 steps) on 16 vCPUs (Intel Xeon), summing to 20 min.", "r²SCAN+rVV10 single point with band energies, 3 runs (54 atoms, 80 k-points, spin-polarised): from 40 s (bands at 32 k-points) to 2.7 min (bands at 72 k-points) on 16 vCPUs (Intel Xeon), summing to 4.0 min.", "Together these used 6.5 vCPU-hours."]}}